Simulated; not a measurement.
{"property": "adsorption energy", "adsorbate": "SiMe3(OH)", "adsorbate_name": "hydroxytrimethylsilane", "adsorbate_formula": "C3H10OSi", "surface": "bare α-Al₂O₃(0001)", "series": ["Adsorption of trimethylsilyl compounds, Me3SiX, on bare α-Al₂O₃(0001), changing the group X", "Adsorption of SiMe3(OH) on bare oxides, changing the oxide", "Adsorption of SiMe3(OH) on α-Al₂O₃(0001), changing how the surface is ended"], "definition": "The energy of the slab with one adsorbate, less those of the relaxed clean slab and the free adsorbate, so that a negative one means binding. It has no zero-point, thermal or spin–orbit term.", "method": "Plane-wave PAW DFT, with a dipole correction and Gaussian smearing of 0.01 eV, extrapolated to none. r²SCAN+rVV10 relaxed the slabs at a cutoff of 570 eV with the Γ point. rev-vdW-DF2, RPBE-D3, HSE06-D3 and ωB97M-V are self-consistent single points on those structures, at 510 eV (570 for ωB97M-V). D3 is the dftd3 library's, with zero damping for RPBE and Becke–Johnson damping for HSE06. The free adsorbate is in a box, at Γ, relaxed from a conformer that the learned potential OrbMol chose. The DFT code's cutoffs are the middle of a smooth edge, and its single points have its search for lower electronic states. The slab's runs have no spin, and that with the adsorbate was tested for a magnetic state.", "slab": "The slab was cut from the bulk crystal, with 4 Al–O₃–Al layers, of which the lowest is held. Its back is bare and relaxed. Its cell has 56 Al and 84 O, and one adsorbate on one side, which is 0.73 per nm².", "search": "The learned potential PET-MAD with D3 and another learned potential proposed poses from 240 starts and 48 further moves. DFT took a few steps in 13 trials, and went on to relax 6. The search was for the whole molecule, and didn't look for its reactions, whose products may lie much lower. Starts were put in contact, so a barrier may lie between the gas and a structure here.", "known_errors": "Against 25 measured energies of small molecules on bare MgO, TiO₂ and ZnO, r²SCAN+rVV10 passed our check. It missed them by 0.12 eV on average (20% of their mean), always binding too strongly, and changes between like cases by 0.08 eV (23%). The other methods' errors in the energies were 9% in rev-vdW-DF2, 17% in RPBE-D3, 24% in HSE06-D3 and 19% in ωB97M-V. None of those adsorbates had Si, so this case counts as unchecked. In 76 adsorptions of molecules on silicon and, less often, its oxide and nitride, mostly weak ones, the mean differences from our values corrected to CCSD(T) were 8% (0.05 eV) for r²SCAN+rVV10, 10% for rev-vdW-DF2, 12% for ωB97M-V, 15% for RPBE-D3 and 17% for HSE06-D3. In 70 random cases, two searches that were at least as thorough as this one differed by over 0.05 eV in five (by up to 1.2 eV, or about 50%), and in a sixth only one of them found a minimum with the molecule whole. So a lower structure is missed in a few per cent or more. In 25 cases, 1.3 to 2 times the area moved the energy by 0.02 eV on average (1%), and 0.19 at most. In 27 cases on nine crystalline faces, a slab half as thick again moved it by 0.01 eV on average (1%) and 0.08 at most, but on rutile TiO₂(110) the thickness moved it by up to 0.3 eV (12%).", "adsorption_energy_eV": {"r²SCAN+rVV10": -1.89, "rev-vdW-DF2": -1.72, "RPBE-D3": -1.72, "HSE06-D3": -2.04, "ωB97M-V": -1.92}, "agreement": "The 5 functionals agree on the sign. They span 0.32 eV, or 17% of r²SCAN+rVV10's value.", "lower_product_from_another_start": {"about": "So in r²SCAN+rVV10 the whole adsorbate is at best metastable. The barrier to this wasn't calculated and may be high, and other products may lie lower.", "binding": "It is split into C2H7OSi (bonded to the surface's Al and O) and CH3 (bonded to the surface's Al). Within the adsorbate 1 Si–C bond opened. Within the slab 1 Al–O bond opened.", "energy_from_the_same_zero_eV": {"r²SCAN+rVV10": -2.04, "rev-vdW-DF2": -1.83, "RPBE-D3": -1.84, "HSE06-D3": -2.14, "ωB97M-V": -2.12}}, "log10_of_the_desorption_rate_per_s": {"about": "Only an estimate, which takes the binding energy for the barrier. Its prefactor of 1e16 per second is assumed, and could be off by two or three powers of ten. Each 0.1 eV of error in the energy is about another, and r²SCAN+rVV10 mostly binds too strongly, so the true rate is probably higher, and may lie outside the range. A reaction may come first.", "150 °C": {"r²SCAN+rVV10": -7, "range_over_the_functionals": [-8, -4]}, "300 °C": {"r²SCAN+rVV10": -1, "range_over_the_functionals": [-2, 1]}}, "in_r²SCAN+rVV10": {"geometry": {"about": "A bond here is a distance within 0.4 Å of the sum of two covalent radii, or 0.3 Å with H.", "binding": "Its O is bonded to 1 Al of the surface.", "bonds_to_the_surface": {"adsorbate O (which had bonds to 1 H and 1 Si) to surface Al (which had bonds to 3 O)": {"ang": [1.88], "bond_index_ICOBI": [0.41]}}, "height_of_its_lowest_O_over_the_outermost_Al_and_O_ang": 2.27, "its_most_changed_bonds_free_and_adsorbed_ang": {"Si–O": [[1.657, 1.731]], "Si–C": [[1.867, 1.848], [1.858, 1.846], [1.867, 1.859]]}, "angles_free_and_adsorbed_deg": {"at its bonded O": [[117.7], [116.4]]}, "largest_move_in_the_slab_but_for_H_ang": {"Al": 0.31}, "shortest_distance_to_its_periodic_images_ang": 8.09}, "parts_of_the_energy_eV": {"straining_the_slab": 0.31, "straining_the_adsorbate": 0.12, "joining_the_two_in_those_shapes": -2.32}, "rVV10's_term_within_the_whole_eV": -0.33, "bader_charges_e": {"net_on_the_adsorbate's_atoms": 0.01, "at_its_closest_bonds_before_and_after": {"adsorbate O (which had bonds to 1 H and 1 Si)": [-1.43, -1.5], "surface Al (which had bonds to 3 O)": [2.55, 2.58]}}, "dipole_of_the_free_adsorbate_debye": 1.27, "shift_of_the_vacuum_level_on_adsorption_eV": -0.74, "structure": {"about": "In Å, from the slab's nearest atom, with z along the outward normal.", "cell_ang": [[12.576, 0.0, 0.0], [-6.288, 10.891, 0.0], [0.0, 0.0, 28.0]], "adsorbate": ["Si -1.05 -0.69 3.01", "C -0.57 -2.45 2.70", "H -0.96 -3.08 3.50", "H 0.52 -2.55 2.68", "H -0.96 -2.81 1.75", "C -2.84 -0.34 2.72", "H -3.07 0.72 2.88", "H -3.47 -0.92 3.40", "H -3.11 -0.59 1.69", "C -0.47 -0.05 4.65", "H -1.01 -0.53 5.47", "H 0.60 -0.24 4.80", "H -0.63 1.03 4.75", "O -0.13 0.22 1.86", "H -0.09 1.17 2.00"], "nearest_atoms_of_the_slab": ["Al 0.00 0.00 0.00", "O -3.86 -1.45 -0.44", "O -0.26 1.63 -0.47", "O -2.00 -3.69 -0.44", "O -2.91 0.97 -0.44", "O 0.62 -3.01 -0.44", "O -1.28 -1.05 -0.46", "O 1.54 -0.58 -0.47", "Al -0.89 -2.57 -1.32", "Al -4.49 1.56 -0.37", "Al -2.67 -0.51 -1.59", "Al -3.59 -3.11 -0.40", "Al 0.90 -4.67 -0.35", "O 2.29 2.04 -0.43", "O -5.79 0.49 -0.44", "O -0.40 -5.74 -0.44", "Al -5.38 -1.03 -1.31", "Al -1.78 2.06 -1.31", "O 0.68 4.07 -0.44"]}}, "orbital_levels_from_the_vacuum_eV": {"about": "A thin slab's edges differ from a thick crystal's, and may be those of either face. An empty level within 1.2 eV of the vacuum is left out.", "r²SCAN+rVV10": {"clean_slab_over_the_whole_zone": {"highest_filled": -6.63, "lowest_empty": -1.29}, "free_adsorbate": {"highest_filled": -6.87}, "with_the_adsorbate_on_the_mesh": {"highest_filled": -5.84, "shares_of_those_on_the_adsorbate": [0.0]}}, "HSE06": {"clean_slab_over_the_whole_zone": {"highest_filled": -7.37}, "free_adsorbate": {"highest_filled": -7.61}, "with_the_adsorbate_on_the_mesh": {"highest_filled": -6.6, "shares_of_those_on_the_adsorbate": [0.0]}}}, "runs_below": "They are those on the slab with its adsorbate, and any that ran out of memory. The references' had like inputs, and are left out with their warnings. The first steps were stopped after six on purpose, which the DFT code can call a failure.", "run_times": ["relaxations with a learned potential, and not DFT (155 atoms): 31 s on one shared H100.", "search for poses with the learned potential PET-MAD-S 1.6.0 and D3 (155 atoms): 1,329 s on 16 vCPUs (Intel Xeon).", "r²SCAN+rVV10 first steps from several poses in the DFT code, 4 runs (155 atoms): 151 to 320 s each on 8 vCPUs (AMD EPYC).", "r²SCAN+rVV10 relaxation, 6 runs (155 atoms): 28 to 208 s each on 8 vCPUs (AMD EPYC).", "r²SCAN+rVV10 single point, 3 runs (155 atoms): 78 to 143 s each on 8 vCPUs (AMD EPYC).", "rev-vdW-DF2 and RPBE single points, 2 runs (155 atoms): 33 to 58 s each on 8 vCPUs (AMD EPYC, Intel Xeon).", "HSE06 single point, 2 runs (155 atoms): 12 to 13 s each on one H200.", "ωB97M-V single point, 2 runs (155 atoms): 17 s each on one H200."]}